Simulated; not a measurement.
{"formula": "Ca5Mg", "space_group": "P4/mmm", "property": "relaxed structure and formation energy", "method": {"name": "r²SCAN", "program": "our DFT code", "known_error": "On alloys and other crystals with few anions or none in our tests, it missed measured formation enthalpies by 0.05 eV per atom and volumes by 1.5% on average. Its competing phases and elements may have used any of our builds. Put on one zero, their energies agreed within 0.13 meV per atom in nine of ten, but about one magnetic run in fifty ended in another state."}, "notes": ["A learned potential took the relaxation's first steps, and DFT finished it. No distortion of lower symmetry was looked for, except any that an order of spins or orbitals brings, so the crystal may be unstable against one.", "The hull is built from a list of measured and predicted phases of these elements, in the same method. Most of those were relaxed by a learned potential and then loosely by DFT, which in a few left the potential's cell as it was.", "The states at the Fermi level are averaged over about 0.1 eV.", "A label such as Ca1 counts that element's sites, in the structure's order.", "The formation energy is relative to fcc Ca and hcp Mg."], "structure": {"cell": {"a": 4.017, "c": 14.62}, "sites": [["Ca", "1a", 0, 0, 0], ["Ca", "2g", 0, 0, 0.3676], ["Ca", "2h", 0.5, 0.5, 0.1837], ["Mg", "1d", 0.5, 0.5, 0.5]], "relaxed_in": "r²SCAN", "before_relaxation": {"source": "a calculated one from the Alexandria database", "space_group": "P4/mmm", "cell": {"a": 3.966, "c": 14.682}, "sites": [["Ca", "1a", 0, 0, 0], ["Ca", "2g", 0, 0, 0.3664], ["Ca", "2h", 0.5, 0.5, 0.1829], ["Mg", "1d", 0.5, 0.5, 0.5]]}}, "values": {"formation_energy_eV_per_atom": -0.022, "energy_above_hull_meV_per_atom": 11, "cohesive_energy_eV_per_atom": 2.04, "band_gap_eV": 0.0, "states_at_fermi_level_per_eV_per_atom": 1.06, "unenhanced_sommerfeld_coefficient_mJ_per_K2_per_mol_of_atoms": 2.51, "density_g_per_cm3": 1.58, "volume_Å3_per_atom": 39.32, "magnetic_order": "none", "dimensions_of_bonding": 3, "is_polar": false, "nearest_neighbours_Å": {"Ca–Mg": 3.44, "Ca–Ca": 3.87}, "neighbours": {"Ca1": "12 Ca (8 at 3.91 and 4 at 4.02 Å) [cuboctahedron]", "Ca2": "4 Mg at 3.44 Å and 9 Ca (1 at 3.87, 4 at 3.91 and 4 at 4.02 Å)", "Ca3": "12 Ca (8 at 3.91 and 4 at 4.02 Å) [cuboctahedron]", "Mg": "8 Ca at 3.44 Å [cube]"}, "lowest_mixture_of_other_formulas": [{"formula": "Ca", "share_of_atoms": 0.75}, {"formula": "CaMg2", "space_group": "P6_3/mmc", "share_of_atoms": 0.25, "formation_energy_eV_per_atom": -0.131, "structure_is_from": "the Materials Project"}], "energy_above_that_mixture_meV_per_atom": 11}, "repeats": [{"of": "relaxation and ground state", "report": ["VASP relaxed Ca₅Mg again in r²SCAN, from our DFT code's structure but with its own starting spins, with VASP's own PAW files and energies of the elements. Our DFT code's values are in brackets.", "It has space group P4/mmm, with a = 4.008 Å (4.017 Å), c = 14.658 Å (14.620 Å), and no atom shifted by more than 0.005 Å within the cell.", "Formation energy: −0.019 eV per atom (−0.022).", "Volume: 39.24 Å³ per atom (39.32).", "Gap: 0.00 eV (0.00)."], "run_times": {"this_calculation": ["The learned potential PET-OMat, finite-difference Hessian to precondition DFT's relaxation, 2 runs (6 atoms): 6 to 9 s each on 4 vCPUs (AMD EPYC)."]}}], "notes_on_the_results": {"notes": ["Another structure of this formula, one from the Materials Project in space group C2/m, lies 19 meV per atom above the crystal.", "No lower state came from starting with parallel or opposed spins."]}, "run_times": {"relaxation_and_ground_state": ["The learned potential PET-MAD, first guess at the structure, which DFT may not use (6 atoms): 13 s on 4 vCPUs (AMD EPYC).", "Our DFT code, r²SCAN single point, 10 runs: from 7 s (6 atoms, 144 k-points, light settings) to 20 s (12 atoms, 72 k-points, spin-polarised, light settings) on 4 vCPUs (AMD EPYC), summing to 2.4 min.", "Our DFT code, r²SCAN relaxation (6 atoms, 196 k-points, 6 steps): 20 s on 4 vCPUs (AMD EPYC).", "Our DFT code, r²SCAN relaxation (6 atoms, 392 k-points, 4 steps): 9 s on 16 vCPUs (AMD EPYC).", "Our DFT code, r²SCAN single point with band energies (6 atoms, 196 k-points, bands at 111 k-points): 13 s on 4 vCPUs (AMD EPYC).", "Together these used 15 vCPU-minutes."]}}